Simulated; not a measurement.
{"formula": "KFeCr2O8", "space_group": "C2/m", "property": "magnetic ground state among collinear orders", "method": {"name": "r²SCAN+U (U = 2.5 eV on Fe and 1 eV on Cr)", "program": "dft", "known_error": "On oxides and halides with a U in our tests, it told rightly whether a magnet has a net moment or is an antiferromagnet in 158 of 184, missed measured ordered moments by 0.3 μB on average, and gave an order to 10 of 11 that really have none. Its competing phases and elements may have used one too. Put on one zero, their energies agreed within 0.13 meV per atom in nine of ten, but about one magnetic run in fifty ended in another state."}, "notes": ["The moments are spins alone, and a site's is that within a sphere whose radius is about 0.4 of its atom's shortest bond.", "A label such as O3 counts that element's sites, in the structure's order.", "In our tests on oxides, the gap in r²SCAN with a U missed measured ones by 0.5 eV on average, and was about as often too wide as too narrow."], "caution": "Some of these results are doubtful; see the notes after them.", "values": {"magnetic_order": "antiferromagnetic", "kind_of_order_is_decided_in_this_method": true, "net_moment_μB_per_formula_unit": 0.0, "site_moments_μB": {"Fe": [3.99, -3.99], "O3": [0.06, -0.06]}, "list_of_orders": [{"order": "the ground state's order (spins opposed in all of the Fe–Fe pairs at 5.12 Å and none at 7.68 Å)", "energy_meV_per_magnetic_atom": -7.1}, {"order": "spins opposed in all of the Fe–Fe pairs at 5.12 Å and all at 7.68 Å", "energy_meV_per_magnetic_atom": -7.1}, {"order": "spins opposed in half of the Fe–Fe pairs at 5.12 Å and none at 7.68 Å", "energy_meV_per_magnetic_atom": -4.1}, {"order": "spins opposed in half of the Fe–Fe pairs at 5.12 Å and all at 7.68 Å", "energy_meV_per_magnetic_atom": -4.0}, {"order": "parallel spins", "energy_meV_per_magnetic_atom": 0}]}, "structure": {"cell": {"a": 8.64, "b": 5.496, "c": 7.682, "beta": 94.9}, "sites": [["K", "2a", 0, 0, 0], ["Fe", "2c", 0, 0, 0.5], ["Cr", "4i", 0.3743, 0, 0.7074], ["O", "4i", 0.2284, 0, 0.5568], ["O", "4i", 0.3152, 0, 0.8986], ["O", "8j", 0.0191, 0.2513, 0.3156]], "relaxed_in": "r²SCAN+U (U = 2.5 eV on Fe and 1 eV on Cr)", "starting_structure": "a calculated one from the Materials Project"}, "ground_state": {"method": "r²SCAN+U", "program": "dft", "energy_above_hull_meV_per_atom": 0}, "notes_on_the_results": {"notes": ["By their coarse meshes of k-points, the list's energies can be several meV off.", "Spins are opposed in all of the Fe–Fe pairs at 5.12 Å and in none at 5.50 Å. The spins form alternating (100) layers, 4.3 Å apart.", "This is the lowest state found from seven collinear starts. The list's distances and energies, per Fe, are from rougher runs with fewer k-points, on the structure relaxed from parallel spins. With the full k-points, and relaxed only where that promised a gain, this state lies 7.1 meV per Fe below parallel spins. Relaxing this order promised next to no gain, so its structure is the one to which the parallel start relaxed. The list leaves out further states, from 0.0 up."]}}